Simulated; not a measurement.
{"what": "Modifying a surface, as before an etch: added O, on bare Al(111)", "coverage": "24 O atoms in the cell, which is 29.0 per nm², or 2 for each (1×1) cell of the unreconstructed face", "series": "The coverage changes, through 1, 3, 4, 6, 9, 12, 18 and 24 in the cell.", "method": "Plane-wave PAW DFT in our DFT code, with a smooth cutoff centred on 570 eV, a shifted 4×4 mesh, a dipole correction, and Gaussian smearing of 0.2 eV, extrapolated to zero. Slabs and gases were relaxed in r²SCAN+rVV10. RPBE and rev-vdW-DF2 are single points on the r²SCAN+rVV10 structures and lattice, and of those only rev-vdW-DF2 has dispersion. The cell keeps the untreated lattice, so a modified layer can be strained. Energies have no zero-point, thermal or spin–orbit terms, and none is a barrier. Each slab's energy had a search for lower electronic states, spin-polarised ones included. Each gas is the lowest of a few shapes, in each functional's own lowest spin, which needn't be the measured ground state.", "starting_surface": "Al₆₀, over 82.7 Å². The slab was cut from the bulk crystal, with 5 atomic layers. The lowest 2 are held at the bulk's places.", "search": "Basin hopping with short anneals, on the learned potentials PET-MAD-XS and PET-MAD-S (1.6), which have no spin, tried 29,935 structures, with the added atoms on the surface, in its bonds and beneath it. From the lowest, 200 more were tried on another learned potential. The surface's own atoms could move, but none was added or lost. A structure didn't count if a molecule had come off, if two like added atoms had bonded, if one lay among the held atoms, or if it stood over 6 Å above the starting top. DFT calculated 18 of them and relaxed 2, with PET-MAD-S choosing the optimiser's steps. DFT ranked them without spin, apart from the few that had a search for lower states. The lowest in this cell needn't be the real surface's form, nor one that it can reach.", "known_errors": "This kind's check against measurements passed for structures, and missed for energies and levels. In r²SCAN+rVV10, 25 bond lengths of adatoms on metals, Si and Ge were off by a mean 1.3% (0.03 Å), and the commonest site was right in all 30 layers, though for I on Ni(100) the lowest structure was a rebuilt one, and not the measured overlayer. It overbound H, O, Cl and I on metals by a mean 12% of the bond to the free atom (0.41 eV in 14 cases, against a mark of 8%), and by 28% in the four with a halogen. On those 14, rev-vdW-DF2 erred by 12% and RPBE by 5%. They take the lowest calculated coverage, which can be below the measured one. In r²SCAN+rVV10, eight changes of a work function, ionisation energy or electron affinity were off by a mean 38% (0.51 eV, against a mark of 25%), and 11 of 12 measured signs were right. The largest error was 87% (2.6 eV), for O on diamond, where the search found a rebuilt layer that the real surface needn't have. Against nine measured enthalpies of reactions among main-group gases, the bare electronic energies were off by a mean 2% (0.16 eV) in r²SCAN+rVV10, 8% in RPBE, 5% in rev-vdW-DF2 and 2% in HSE06. Against four of tungsten's fluorides, which also lack spin–orbit coupling, r²SCAN+rVV10 overbound by a mean 7% (0.9 eV). Removal energies haven't been checked against measurements, and aren't etch rates. They can jump by several eV between coverages, with how well the hole heals. Of about 1,600 whose remaining atoms another calculation also reached, a fifth were over 10% lower with the rest in its lowest known form. RPBE's removal energies can be far below the others'. In one test each on Si, TiN and HfO₂, relaxing the slabs in RPBE at its own volume raised them by 1, 5 and 19% (up to 0.65 eV), which closed under a fifth of that difference. A second search, twice as hard and from another seed, ended over 0.05 eV a cell above or below the first in 3 of 78 plain overlayers, and in 33 of 76 rebuilt layers. Those 33 differed by a median 3% of the mean reaction energy (0.04 eV), and four by over 10%. On the same structures and one k-point, VASP differed from our DFT code by a mean 0.7% in both 173 reaction energies (0.01 eV) and 100 removal energies (0.03 eV). Lower structures can still have been missed. A rebuilt layer's shift of levels depends on the structure that its search ended in, which all the methods share. In 76 such layers a second search moved it by a mean 22% (0.24 eV) in r²SCAN+rVV10, and by up to 2 eV, with a change of sign. It moved 78 plain overlayers' shifts by a mean 4%, and seven of those by 0.05 to 0.5 eV.", "lowest_structure_in_r²SCAN+rVV10": "Back bonds broken in the cell: 72. Added atoms that lie beneath a neighbour: 24. Atoms other than H, N, O, S and halogens that lie over 1.2 Å from the starting places that they best match: 12 Al (up to 1.3 Å). With so many moved, another matching of the atoms could give far fewer broken and new bonds. The added atoms have parted a group of 12 of its own atoms from the rest, so which atom came from where is unsure.", "reaction_energies_eV (negative is downhill)": [{"reaction": "1/2 O₂(g) → O(surface)", "mean_from_the_starting_surface": {"r²SCAN+rVV10": -5.24, "RPBE": -4.29, "rev-vdW-DF2": -5.06}, "methods_on_its_sign": "they agree", "mean_from_18_to_24_in_the_cell": {"r²SCAN+rVV10": -5.49, "RPBE": -4.31, "rev-vdW-DF2": -5.42}}, {"reaction": "O(g) → O(surface)", "mean_from_the_starting_surface": {"r²SCAN+rVV10": -8.07, "RPBE": -7.19, "rev-vdW-DF2": -8.14}, "methods_on_its_sign": "they agree"}, {"reaction": "H₂O(g) → O(surface) + H₂(g)", "mean_from_the_starting_surface": {"r²SCAN+rVV10": -2.76, "RPBE": -1.93, "rev-vdW-DF2": -2.63}, "methods_on_its_sign": "they agree"}], "taking_off_an_atom": {"about": "The energy to take one atom of the surface into the gas, alone or with ligands from within 5 Å. PET-MAD-S ranked up to 12 unlike atoms that have enough within that reach, mostly with only their own and the nearest others, and DFT relaxed what the easiest of those left behind. That had no further search, so each value is an upper bound on its reaction's energy in this cell. A lone atom was taken from a modified site. Bonds and moves are net changes, since a like atom can drop into the hole. Only these products were tried.", "from_this_surface": [{"leaves_as": "Al(g)", "its_unpaired_electrons_in_r²SCAN+rVV10": 1, "energy_eV": {"r²SCAN+rVV10": 3.87, "RPBE": 3.17, "rev-vdW-DF2": 3.42}, "methods_on_the_sign": "they agree", "bonds_cut": {"Al–Al": 6, "Al–O": 1}, "atoms_tried": 1, "largest_move_of_the_rest_Å": 0.09}, {"leaves_as": "AlO(g)", "its_unpaired_electrons_in_r²SCAN+rVV10": 1, "energy_eV": {"r²SCAN+rVV10": 8.14, "RPBE": 6.47, "rev-vdW-DF2": 7.27}, "methods_on_the_sign": "they agree", "bonds_cut": {"Al–Al": 6, "Al–O": 3}, "its_ligands": "It had 1 of its 1 ligand already.", "atoms_tried": 1, "largest_move_of_the_rest_Å": 0.08}], "from_the_starting_surface": [{"leaves_as": "Al(g)", "its_unpaired_electrons_in_r²SCAN+rVV10": 1, "energy_eV": {"r²SCAN+rVV10": 4.39, "RPBE": 3.73, "rev-vdW-DF2": 3.83}, "methods_on_the_sign": "they agree", "bonds_cut": {"Al–Al": 9}, "atoms_tried": 1, "largest_move_of_the_rest_Å": 0.04}]}, "the_modified_layer": {"about": "All in r²SCAN+rVV10, as means over each group. For the surface's own atoms, two numbers are the values before and after the modification. Bonds are judged by distance. A back bond joins two of the starting surface's atoms, other than H and terminal groups, and counts as broken once it's 25% longer or another atom has gone into it. ICOHP (more negative for a stronger covalent bond, and not a bond energy) and the bond order ICOBI come from our DFT code's own, still provisional projection, and compare only between bonds of the same elements. Bader's charges are left out where their basins are in doubt. Löwdin's depend on the projection, and show only trends.", "added_atoms": [{"atoms": "24 O, bonded to 4 Al, with at least one of those over 0.6 Å above it", "height_over_those_Å": 0.04, "Bader_charge_e": -1.76, "Löwdin_charge_e": -0.79, "O–Al": {"length_Å": 1.912, "range_Å": [1.88, 2.0], "ICOHP_eV": -4.52, "ICOBI": 0.4}}], "lowest_and_highest_added_atom_over_the_starting_top_Å": [-2.6, -0.64], "mean_distance_to_the_nearest_like_added_atom_Å": {"O": 2.55}, "the_surface's_atoms": [{"atoms": "24 Al, bonded to 1 O of the added atoms", "rise_Å": 0.66, "Bader_charge_e": [null, 0.46], "change_of_Löwdin_charge_e": 0.2, "back_bonds_an_atom": {"before": 10.5, "kept": 7.5, "broken": 3.0}, "kept_back_bonds": {"to": "Al", "length_Å": [2.823, 2.835], "ICOHP_eV": [-1.9, -2.09], "ICOBI": [0.273, 0.307]}}, {"atoms": "12 Al, bonded to 6 O of the added atoms", "rise_Å": 0.7, "Bader_charge_e": [null, 2.59], "change_of_Löwdin_charge_e": 1.21, "back_bonds_an_atom": {"before": 12.0, "kept": 6.0, "broken": 6.0}, "kept_back_bonds": {"to": "Al", "length_Å": [2.82, 2.82], "ICOHP_eV": [-1.75, -0.6], "ICOBI": [0.233, 0.028]}}], "broken_back_bonds_in_the_cell": 72}, "levels_eV": {"work_function_before_and_after": {"r²SCAN+rVV10": [4.19, 2.82], "RPBE": [4.02, 2.81], "rev-vdW-DF2": [4.24, 3.09]}, "its_change": {"r²SCAN+rVV10": -1.36, "RPBE": -1.21, "rev-vdW-DF2": -1.15}}, "other_structures": {"others_that_r²SCAN+rVV10_relaxed_to_within_0.01_to_0.2_eV_a_cell": 1}, "structure": {"about": "Relaxed in r²SCAN+rVV10, in Cartesian Å, and without its 24 deepest atoms.", "cell": [[9.77, 0.0, 0.0], [-4.885, 8.461, 0.0], [0.0, 0.0, 29.0]], "added": ["O 1.63 2.81 10.65", "O 4.07 7.05 10.65", "O 1.63 5.64 10.65", "O 4.07 4.23 10.65", "O 8.95 1.40 10.65", "O -3.26 8.46 10.65", "O -0.82 4.23 10.65", "O -0.82 7.05 10.65", "O 6.51 2.82 10.65", "O 1.63 8.46 10.65", "O 4.07 1.40 10.65", "O 6.51 5.64 10.65", "O 7.32 4.23 8.69", "O 0.00 8.46 8.69", "O 0.00 5.63 8.69", "O 2.44 1.40 8.69", "O 7.32 1.40 8.69", "O -2.45 7.05 8.69", "O 4.88 5.64 8.69", "O 4.88 8.46 8.69", "O 4.88 2.81 8.69", "O 2.44 7.05 8.69", "O 2.44 4.23 8.69", "O 0.00 2.82 8.69"], "others": ["Al 4.07 7.05 12.55", "Al 1.63 2.81 12.55", "Al 1.63 5.64 12.55", "Al 4.07 4.22 12.55", "Al -3.26 8.46 12.55", "Al 8.95 1.40 12.55", "Al 1.63 8.46 12.55", "Al 6.51 2.81 12.55", "Al -0.82 4.22 12.55", "Al -0.82 7.05 12.55", "Al 4.07 1.40 12.55", "Al 6.51 5.64 12.55", "Al 3.25 5.64 9.64", "Al 0.81 4.22 9.64", "Al 3.25 8.46 9.64", "Al 5.70 7.05 9.64", "Al 5.70 1.40 9.64", "Al 8.14 2.81 9.64", "Al 0.81 1.40 9.64", "Al 0.81 7.05 9.64", "Al 5.70 4.23 9.64", "Al -1.63 5.64 9.64", "Al -1.63 8.46 9.64", "Al 3.25 2.82 9.64", "Al 0.00 8.46 6.69", "Al 0.00 2.82 6.69", "Al 0.00 5.64 6.69", "Al -2.45 7.05 6.69", "Al 2.44 1.40 6.69", "Al 2.44 4.23 6.69", "Al 4.88 2.82 6.69", "Al 4.88 5.64 6.69", "Al 2.44 7.05 6.69", "Al 7.32 1.40 6.69", "Al 7.32 4.23 6.69", "Al 4.88 8.46 6.69"]}, "run_times": ["r²SCAN+rVV10 relaxation of the starting surface in our DFT code, with other functionals' single points (60 atoms): 284 s on 16 vCPUs (AMD EPYC).", "r²SCAN+rVV10 relaxations of a gas in our DFT code, with other functionals' single points, 6 runs (1 to 3 atoms): 29 to 1,029 s each on 8 vCPUs (AMD EPYC).", "relaxations with the treatment undone, on the learned potential PET-MAD-S (1.6): 28 s on 32 vCPUs (AMD EPYC).", "r²SCAN+rVV10 relaxations of the surfaces that products leave behind, in our DFT code, with other functionals' single points, 2 runs (59 to 82 atoms): 225 to 765 s each on 32 vCPUs (AMD EPYC, Intel Xeon).", "basin hopping on the learned potentials PET-MAD-XS and PET-MAD-S (1.6), 2 runs (84 atoms): 1,447 to 1,668 s each on 16 vCPUs (AMD EPYC, Intel Xeon).", "random changes to structures, with no calculation: 6 s on 4 vCPUs (AMD EPYC).", "relaxations with a learned potential, and not DFT (84 atoms): 19 s on one shared H100.", "r²SCAN+rVV10 relaxations of a coverage's candidates in our DFT code, with other functionals' single points (84 atoms): 783 s on 32 vCPUs (AMD EPYC)."]}